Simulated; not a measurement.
{"step": "BH* → B* + H*", "face": "W(110)", "about": "Part of a network of reactions for the thermal atomic layer deposition of W on itself. The slab was cut from the crystal at rev-vdW-DF2's lattice (a = 3.172 Å), and is 6.7 Å thick, with its lowest 50% of atoms held. In rev-vdW-DF2's tests of this slab with Cl, CO and an adatom, a finer k-mesh than the energies' moved an energy of adsorption by up to 0.04 eV (2.1%), a wider cell (where the site was the same) by 0.010 eV (0.5%), and more held layers by 0.02 eV (0.8%), where the percentages are of those energies' mean size.", "method": "Plane-wave PAW DFT in our DFT code. rev-vdW-DF2 made the structures and vibrations, from starts that learned potentials proposed, and r²SCAN+rVV10, optB88-vdW and RPBE are single points on those structures. optB88-vdW is close kin to rev-vdW-DF2, so their agreement shows little, and RPBE has no dispersion, so it binds large fragments too weakly. A star marks what is adsorbed. Each fragment is alone in its cell on a clean face, where a film that grows is crowded and rough. Energies are electronic, with no zero-point energy unless they say so. The slab is W64, with its lowest 32 atoms held, in a cell of 1.14 nm² by 22.5 Å, with a dipole correction. Its k-mesh is 3×3 for structures and 3×3 for energies, which are extrapolated from a Gaussian smearing of 0.2 eV. Each energy had a search for lower electronic states. rev-vdW-DF2's also tested for a magnet, and the other methods have spin only where it found one. Wavenumbers are with the slab held still, so by the reduced mass the stretch of a bond to one of its atoms is too low, by up to about half where that atom is much the lighter. Reactants and products are each at their lowest found, and apart, from runs that aren't among those timed here. Atoms count as bonded within 1.22 times the sum of their covalent radii plus 0.1 Å, and hollows of different stacking aren't told apart.", "search": "The learned potential PET-MAD began 18 scans and 40 guesses with the bonds half made, and refined the lowest, which it also tried at 24 other places. Another learned potential climbed from 32 copies of the lowest tops. DFT tried 2 of the lowest paths, and a lower one may exist. Moves between sites and conformers are taken to be faster than the step. One calculator jumped between all these structures, which is the likely cause of any warning on its trajectory's energy.", "known_errors": ["Against 15 barriers of small molecules on Ru, Rh, Ir and NiAl, derived from measurements (three are those of functionals that match molecular beams, one of them RPBE), the mean absolute error was 0.41 eV (46% of the mean size) in rev-vdW-DF2, 0.50 (55%) in r²SCAN+rVV10, 0.35 (39%) in optB88-vdW and 0.16 (18%) in RPBE. On average rev-vdW-DF2 put the 7 from the gas 0.56 eV (77%) too low, the 5 splittings on the surface 0.29 eV (31%) too low and the 3 recombinations 0.28 eV (22%) too high. In rev-vdW-DF2, 29 differences between them of over 0.2 eV (0.87 on average) were 58% off, and 86% had the right sign. So rev-vdW-DF2 missed our pass mark (0.2 eV and 25%, with differences under 50% off and 85% right in sign). RPBE met it. Trends between faces are barely tested. No measured case had a halogen, a precursor or a large ligand, or was on Mo or a silicide.", "A random 162 steps were searched again on PET-MAD alone, about three times as hard and from another seed. In rev-vdW-DF2 its top was over 0.1 eV lower (about 14% of a typical barrier) in 24, and that much higher in 11. Only 10 of the lower ones were converged saddles that lead to the products, and those were at most 0.5 eV lower.", "As a test of the program alone, VASP made r²SCAN+rVV10 single points on the same structures for 1099 steps of smaller fragments without spin. Its barriers differed from our DFT code's by a mean 0.004 eV (0.6% of their mean size), and by at most 0.03."], "outcome": "The top is a saddle that was converged on DFT's forces, with a negative curvature along its mode. DFT relaxations from its two sides gave the structures before and after it. Those could stop at 0.05 eV/Å, so either may be a shelf and no true minimum.", "top_above_the_reactants_eV": {"rev-vdW-DF2": 0.53, "r²SCAN+rVV10": 0.42, "optB88-vdW": 0.62, "RPBE": 0.58, "range": "0.20 eV, 37% of their mean size (0.20 eV without RPBE)"}, "reaction_energy_eV": {"rev-vdW-DF2": 0.01, "r²SCAN+rVV10": -0.14, "optB88-vdW": 0.07, "RPBE": 0.05, "range": "0.21 eV, of values near zero (0.21 eV without RPBE)", "signs": "differ"}, "rates": {"about": "By transition-state theory, at kT/h over the highest in free energy of the top and the two sides, with no tunnelling, diffusion or count of equivalent paths. Where two fragments meet, a constant is per site, and is to be multiplied by both coverages. The adsorbate's atoms vibrate harmonically on a rigid slab, with imaginary modes and those under 50 cm⁻¹ raised to that, which understates the entropy of what is loosely bound.", "°C": [200, 300, 400], "forward": {"rev-vdW-DF2_zero_point_change_to_the_top_eV": -0.06, "rev-vdW-DF2_prefactor_over_the_top_at_300_°C_per_s": "4.2e+12", "log10_rate_constant_per_s": {"rev-vdW-DF2": [7.6, 8.5, 9.1], "r²SCAN+rVV10": [8.7, 9.4, 9.9], "optB88-vdW": [6.7, 7.7, 8.4], "RPBE": [7.0, 8.0, 8.7], "range": [2.0, 1.7, 1.5], "range_without_RPBE": [2.0, 1.7, 1.5]}}, "backward": {"rev-vdW-DF2_zero_point_change_to_the_top_eV": -0.04, "rev-vdW-DF2_prefactor_over_the_top_at_300_°C_per_s": "9.9e+12", "log10_rate_constant_per_s": {"rev-vdW-DF2": [7.8, 8.7, 9.4], "r²SCAN+rVV10": [7.3, 8.3, 9.1], "optB88-vdW": [7.5, 8.5, 9.2], "RPBE": [7.7, 8.6, 9.3], "range": [0.5, 0.4, 0.3], "range_without_RPBE": [0.5, 0.4, 0.3]}}}, "in_rev-vdW-DF2": {"apart": {"BH*": "B to 4 W", "B*": "B to 4 W", "H*": "H to 3 W"}, "along_the_path": {"before": {"eV_against_the_top_on_the_structures_mesh": -0.48, "parting_B1–H2_Å": 1.25, "bonded": "B to 4 W; H to 1 W"}, "top": {"eV_against_the_top_on_the_structures_mesh": 0.0, "parting_B1–H2_Å": 1.79, "bonded": "B to 4 W; H to 2 W"}, "after": {"eV_against_the_top_on_the_structures_mesh": -0.3, "parting_B1–H2_Å": 2.5, "bonded": "B to 4 W; H to 3 W"}}, "at_the_top": {"bonds_to_the_slab_Å": {"B1–W(s)": [2.1, 2.12, 2.42, 2.56], "H2–W(s)": [1.9, 2.03]}, "bader_charge_e": -0.94, "bader_charges_e": {"B1": -0.62, "H2": -0.32}, "work_function_eV": {"clean": 5.02, "with_it": 5.06}, "d_band_centre_of_the_bonded_atoms_when_clean_eV": 0.0, "largest_move_of_a_slab_atom_Å": 0.11, "wavenumbers_cm-1": "797i 271 546 585 867 1352", "structure_Å": "B1 0.00 0.00 1.26; H2 0.33 -1.75 1.36; W(s) -0.94 -1.42 0.00; W(s) -1.74 1.20 0.09; W(s) 1.85 -1.31 0.09; W(s) 1.03 1.32 0.00"}}, "run_times": ["a search for a fragment's poses with the learned potential PET-MAD (66 atoms): 59 s on 16 vCPUs (AMD EPYC).", "a search for a step's saddles with the learned potential PET-MAD (66 atoms): 355 s on 16 vCPUs (AMD EPYC).", "rev-vdW-DF2 search for a saddle and its ends in our DFT code, with the learned potential PET-MAD choosing the steps (66 atoms): 1,376 s on 16 vCPUs (AMD EPYC).", "rev-vdW-DF2 relaxation of a slab in our DFT code (64 atoms): 78 s on 16 vCPUs (Intel Xeon).", "rev-vdW-DF2 single point on a slab in our DFT code, with a search for lower electronic states, 3 runs (64 to 66 atoms): 35 to 337 s each on 16 vCPUs (AMD EPYC).", "r²SCAN+rVV10 single point on a slab in our DFT code, with a search for lower electronic states, 2 runs (64 to 66 atoms): 126 to 196 s each on 16 vCPUs (AMD EPYC, Intel Xeon).", "optB88-vdW single point on a slab in our DFT code, with a search for lower electronic states, 2 runs (64 to 66 atoms): 75 to 85 s each on 16 vCPUs (AMD EPYC, Intel Xeon).", "RPBE single point on a slab in our DFT code, with a search for lower electronic states, 2 runs (64 to 66 atoms): 36 to 45 s each on 16 vCPUs (AMD EPYC).", "searches for saddles and their ends with a learned potential, and not DFT (66 atoms): 13 s on one shared H100.", "rev-vdW-DF2 force constants of an adsorbate by finite differences in our DFT code (66 atoms): 550 s on 16 vCPUs (Intel Xeon)."]}